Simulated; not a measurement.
{"formula": "TlPt2Se3", "space_group": "P-3m1", "property": "Raman spectrum", "method": {"name": "harmonic modes at Γ, from force constants, Born charges and Raman tensors by perturbation theory in r²SCAN, with Placzek's formula for a powder's areas at 532 nm and 300 K, off resonance", "program": "The DFT code, with our own scripts for the modes, their symmetries and their areas", "known_error": "In our tests on 40 insulators, half of 110 measured Raman lines were met within 1.4%, and nine in ten within 7%; the line of largest area was the one that is measured strongest in 8 of 10 crystals (whose spectra we took from memory), and no efficiency was set against a measured one."}, "notes": ["Strongest means of largest area. Widths aren't calculated, and a narrow line may stand taller.", "Only a few kinds of bond are examined in naming a mode's motion, so it may also stretch others.", "The vibrations are calculated without spin–orbit coupling, which can shift them with such heavy atoms."], "caution": "Some of these results are doubtful; see the notes after them.", "values": {"lines_allowed_by_symmetry": 7, "strongest_line_cm-1": 210, "strongest_line_percent_of_area": 35, "strongest_line_efficiency_1e-9_per_cm_per_sr": 73000, "total_efficiency_1e-9_per_cm_per_sr": 210000, "lines": [{"frequency_cm-1": 49, "symmetry": "Eg", "area_percent_of_strongest": null, "kinetic_energy_and_motion": "Tl 100%"}, {"frequency_cm-1": 64, "symmetry": "A1g", "area_percent_of_strongest": 7, "kinetic_energy_and_motion": "Tl 100%"}, {"frequency_cm-1": 164, "symmetry": "Eg", "area_percent_of_strongest": 95, "kinetic_energy_and_motion": "Se 100%"}, {"frequency_cm-1": 173, "symmetry": "Eg", "area_percent_of_strongest": 67, "kinetic_energy_and_motion": "Se 100%; stretches Pt–Se"}, {"frequency_cm-1": 190, "symmetry": "A1g", "area_percent_of_strongest": 13, "kinetic_energy_and_motion": "Se 100%"}, {"frequency_cm-1": 207, "symmetry": "Eg", "area_percent_of_strongest": "<1", "kinetic_energy_and_motion": "Se 100%; stretches Pt–Se"}, {"frequency_cm-1": 210, "symmetry": "A1g", "area_percent_of_strongest": 100, "kinetic_energy_and_motion": "Se 100%; stretches Pt–Se"}], "optical_modes_by_where_symmetry_allows_them": {"Raman": "3A1g + 4Eg", "infrared": "5A2u + 7Eu", "neither Raman nor infrared": "2A1u + A2g"}, "mean_electronic_permittivity": 15.86}, "structure": {"cell": {"a": 7.465, "c": 6.019}, "sites": [["Tl", "2d", "1/3", "2/3", 0.3448], ["Pt", "1a", 0, 0, 0], ["Pt", "3e", 0.5, 0, 0], ["Se", "6i", 0.1695, 0.8305, 0.7916]], "relaxed_in": "r²SCAN", "starting_structure": "a calculated one from the Materials Project"}, "ground_state": {"method": "r²SCAN", "program": "dft", "energy_above_hull_meV_per_atom": 0, "magnetic_order": "none"}, "notes_on_the_results": {"notes": ["Its lines under 50 cm⁻¹ aren't counted among the strongest, in the shares or in the efficiencies. They lie close to the laser's own line, and their areas go nearly as the inverse square of an unsure frequency. As calculated, and in percent of the strongest line above 50 cm⁻¹, the area is 4 at 49 cm⁻¹.", "The line at 164 cm⁻¹ is 95% as strong as the strongest, so a small error could make them change places.", "In the vibration at 210 cm⁻¹, with the largest move of an atom taken as 0.1 Å, the first-order changes of length include −0.01 to +0.10 Å for Pt–Se (2.48 to 2.53 Å long, and changing most at 2.53).", "With a least direct gap of only 0.84 eV in r²SCAN, the Raman strengths are rough, and in our test a gap of 1.2 eV gave ZnO the wrong strongest line. They grow fast as a gap narrows, so any error in the gap shows in them, and a laser of 2.33 eV that is near the real gap, or above it, gives other strengths, by resonance.", "A separate calculation of its harmonic spectrum, by frozen waves, found no imaginary mode at its own wavevectors.", "The remaining notes are on the crystal's structure and ground state.", "Without spin–orbit coupling, a narrow gap in r²SCAN of a compound of Sb, Te, Hg or Tl can be too wide as well as too narrow."]}, "run_times": {"this_property": ["r²SCAN DFPT Γ-point phonons, permittivity and Born charges with their ground state (12 atoms, 5×5×5 k-mesh, 175-point k-mesh for the density and further k-points of its own for the field's response): 99 s on 16 vCPUs (AMD EPYC).", "r²SCAN DFPT Raman tensors and χ⁽²⁾ with their ground state (12 atoms, 36 k-points, 252-point k-mesh for the density and further k-points of its own for the field's response): 10 min on 16 vCPUs (Intel Xeon).", "Together these used 3.2 vCPU-hours."]}}